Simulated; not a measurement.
{"formula": "ZrRuIrGa", "space_group": "F-43m", "property": "Bader charges", "method": {"name": "r²SCAN, with Bader's analysis of the density", "program": "our DFT code", "known_error": "In our tests on over 100 crystals, our DFT code's and VASP's mean charges of an element differed by 0.01 e in the median, and by about 0.3 e at most, in perchlorates, where our DFT code's match a calculation with all the electrons."}, "notes": ["A Bader charge is not an oxidation state: in a salt it's usually smaller, and in an alloy it also counts how the atoms share the space.", "Our own script averages the atoms' charges, and gives any maximum of the density on a bond between two like atoms of a non-metal or metalloid to those atoms.", "Electrons between the atoms, as in an electride, count as an atom's unless the density has a maximum there.", "The values leave out spin–orbit coupling."], "caution": "The crystal's structure or ground state is in some doubt; see the notes after the results.", "values": {"mean_charges_e": {"Zr": 1.71, "Ru": -0.72, "Ir": -1.44, "Ga": 0.45}, "mean_basin_volumes_Å3": {"Zr": 11.6, "Ru": 17.6, "Ir": 20.8, "Ga": 12.1}}, "structure": {"cell": {"a": 6.285}, "sites": [["Zr", "4a", 0, 0, 0], ["Ru", "4c", 0.25, 0.25, 0.25], ["Ir", "4d", 0.75, 0.75, 0.75], ["Ga", "4b", 0.5, 0.5, 0.5]], "relaxed_in": "r²SCAN", "starting_structure": "a calculated one from the Open Quantum Materials Database"}, "ground_state": {"method": "r²SCAN", "program": "our DFT code", "energy_above_hull_meV_per_atom": 0, "magnetic_order": "none"}, "notes_on_the_results": {"notes": ["The remaining notes are on the crystal's structure and ground state.", "The ground state's bands, in r²SCAN, touch or overlap only slightly, and that functional can close a real gap."]}, "run_times": {"this_property": ["Our DFT code, r²SCAN single point with Bader charges (4 atoms, 15×15×15 k-mesh): 14 s on 4 vCPUs (AMD EPYC)."]}}